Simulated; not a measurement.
{"formula": "Sr2AlNbO6", "space_group": "Fm-3m", "property": "point defect", "of": {"defect": "Sr vacancy"}, "method": {"name": "HSE06 supercell at one k-point, with the atoms held where r²SCAN left them after a search in PBEsol, and corrected for its size", "program": "VASP 6.6.1, with our DFT code for the band gap and the permittivities, and pydefect 0.10.1 for the correction", "known_error": "This sort of defect wasn't checked systematically, but donors' levels deeper than 0.1 eV were 0.3 eV from measured ones on average, and anion vacancies' 0.5 eV; it binds localised holes less deeply than our study in r²SCAN, by up to 2 eV in the widest gaps."}, "notes": ["At a charge of 0 or above, the vacancy's holes can bond the anions around it in many ways. So further starting structures brought those anions together, or moved one towards the empty site. The most promising new structures, if any, were also relaxed in r²SCAN, and count where it finds them clearly lower. A still lower one isn't ruled out.", "Only the nearest neighbours are listed, so longer bonds may be left out.", "In such a compound of Nb, HSE06's gap may be too wide as well as too narrow, and the levels' depths err with it.", "The remaining notes are on the crystal's structure and ground state.", "In a wide-gap oxide of Ti, V, Nb, Ta, Mo or W, the gap in r²SCAN is typically 0 to 15% below the measured edge of absorption, by our tests."], "caution": "Some of these results are doubtful; see the notes after them.", "values": {"host_band_gap_eV": 4.51, "stable_charges": null, "transition_levels": [{"charges": "+2/-2", "above_valence_band_eV": null, "below_conduction_band_eV": null}]}, "structure": {"cell": {"a": 7.788}, "sites": [["Sr", "8c", 0.25, 0.25, 0.25], ["Al", "4a", 0, 0, 0], ["Nb", "4b", 0.5, 0.5, 0.5], ["O", "24e", 0.2455, 0, 0]], "relaxed_in": "r²SCAN", "starting_structure": "a calculated one from the Materials Cloud three-dimensional crystals database, as copied in the data set Massive Atomic Diversity"}, "ground_state": {"method": "r²SCAN", "program": "our DFT code", "energy_above_hull_meV_per_atom": 0, "magnetic_order": "none"}, "notes_on_the_results": {"notes": ["Charges from +2 to −2 were calculated, in a supercell of 60 atoms whose images lie 9.5 Å apart. There, at one mean-value k-point, away from Γ, VASP relaxed 22 defect structures with PBEsol, and then, with r²SCAN, the best at each charge that the defect held. A relaxation stops, often at its first step in the second functional, once it is predicted to gain under 4 meV more in the first or 8 meV in the second, and that gain is counted. One that runs out of steps may have up to 50 meV left. The size correction (after Kumagai and Oba) uses a static permittivity of 26.", "VASP then ran HSE06 on four of the defect's structures and on the perfect cell, with the atoms held. Those are the states that were stable in r²SCAN or might become so, and the hybrid hasn't tested any other charge. The valence-band top is the perfect cell's highest level, moved by r²SCAN's step from its k-point to the true top, and the gap of 4.5 eV is HSE06's by our DFT code.", "As the Fermi level rises through the gap, the defect's charge seems to go from +2 to −2. (+2/−2) isn't settled: at a charge of +1, its electron might trap itself in so polar a crystal, and no distortion that would trap it was calculated. Whatever that state's energy, the charges +2 and 0 cross 0.38 eV above the valence-band top and 4.14 eV below the conduction-band bottom. The charge of +2 may not be stable at all, since the state at a charge of −1 may lie lower. The charge of −2 may not be stable at all, since the state at a charge of +1 may lie lower.", "Counting from the valence-band top, the study from r²SCAN's energies, in the same gap, has (+2/−1) unsettled at 0.25 eV; (−1/−2) at 0.49 eV. That study's energy at a charge of −1 isn't plain r²SCAN's, whose self-interaction tends to spread a carrier. The trapped hole's energy is taken from its orbital, as calculated in the same structure without that carrier.", "At a charge of −2, its 12 nearest O (at first 2.75 Å away) move about 0.05 Å outwards. At a charge of +2, one O atom nearby moves 2.3 Å, and then has 2 O at 1.48 Å.", "At a charge of +2, HSE06 leaves a force of 1.4 eV/Å, net of any in the perfect cell, on an atom, so that state might gain up to some tenths of an eV by relaxing. With self-interaction taken out, the study in r²SCAN traps a hole 0.49 eV from the valence-band top, at a charge of −1. Methods can differ by half an eV or more on such a carrier, even on one structure.", "These further numbers aren't settled. A state at a charge of −1 isn't counted, since a carrier is bound less than in r²SCAN with its self-interaction taken out. If it is counted, then by HSE06's own states, at +2, 0, −1 and −2, the metastable (−1/−2) lies 0.23 eV above the valence-band top, and (+2/−2) lies 0.36 eV above the valence-band top."]}, "run_times": {"this_property": ["Our DFT code, r²SCAN single point (10 atoms, 4×4×4 k-mesh): 4 s on 4 vCPUs (Intel Xeon 6975P-C).", "Our DFT code, HSE06 single point (10 atoms, 4×4×4 k-mesh): 8 s on 16 vCPUs (Intel Xeon).", "Our DFT code, r²SCAN single point with band energies (10 atoms, 6×6×6 k-mesh, bands at 4 k-points): 6 s on 4 vCPUs (Intel Xeon 6975P-C).", "Our DFT code, r²SCAN DFPT Γ-point phonons, permittivity and Born charges with their ground state (10 atoms, 4×4×4 k-mesh, further k-points of its own for the field's response): 24 s on 4 vCPUs (AMD EPYC).", "pydefect, finite-size charge corrections, 28 runs: 1 to 4 s each on 4 vCPUs (AMD EPYC), summing to 63 s.", "Its runs, timed or not, include those on the perfect crystal, and the semilocal search for the defect's structures."]}}